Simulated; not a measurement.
{"formula": "Ba3SnP3", "space_group": "P2_1/c", "property": "point defect", "of": {"defect": "interstitial H"}, "method": {"name": "DD-RSH-CAM supercell at one k-point, with the atoms held where r²SCAN+rVV10 left them after a search in PBEsol, and corrected for its size", "program": "VASP 6.6.1, with our DFT code for the band gap and the permittivities, and pydefect 0.10.1 for the correction", "known_error": "Hydrogen's levels were 0.13 eV from measured ones on average in eight semiconductors."}, "notes": ["Charges from +1 to −1 were calculated, in a supercell of 56 atoms whose images lie 9.5 Å apart. There, at one mean-value k-point, away from Γ, VASP relaxed 13 defect structures with PBEsol, and then, with r²SCAN+rVV10, the best at each charge that the defect held. A relaxation stops, often at its first step in the second functional, once it is predicted to gain under 4 meV more in the first or 8 meV in the second, and that gain is counted. One that runs out of steps may have up to 50 meV left. The size correction (after Kumagai and Oba) uses a static permittivity of 21 to 28 by axis.", "VASP then ran DD-RSH-CAM on three of the defect's structures and on the perfect cell, with the atoms held. Those are the states that were stable in r²SCAN or might become so, and the hybrid hasn't tested any other charge. The valence-band top is the perfect cell's highest level, moved by r²SCAN's step from its k-point to the true top, and the gap of 1.5 eV is DD-RSH-CAM's by our DFT code. These values leave out spin–orbit coupling, which hardly changes the ground state's gap. DD-RSH-CAM's share of exact exchange falls from 100% at short range to 11% at long range, which is the inverse of the crystal's electronic permittivity, and is half way between at 0.4 Å.", "The exact exchange is cut off at 7.5 Å, the radius of a sphere of the supercell's volume, but the nearest images lie only 9.5 Å apart. A bond's or an ion's electrons spread over an Å or two, so they partly exchange with their own copies, which lowers the valence band, and can put a level in DD-RSH-CAM too high in the gap by perhaps 0.2 eV.", "Only its likeliest places were calculated, so a lower one may have been missed."], "caution": "Some of these results are doubtful; see the notes after them.", "structure": {"cell": {"a": 8.819, "b": 12.697, "c": 8.625, "beta": 114.23}, "sites": [["Ba", "4e", 0.0001, 0.1648, 0.0088], ["Ba", "4e", 0.2321, 0.5696, 0.2016], ["Ba", "4e", 0.4396, 0.2053, 0.821], ["Sn", "4e", 0.3354, 0.5062, 0.8616], ["P", "4e", 0.1664, 0.1322, 0.433], ["P", "4e", 0.2574, 0.6972, 0.8749], ["P", "4e", 0.3407, 0.0314, 0.0806]], "relaxed_in": "r²SCAN+rVV10", "starting_structure": "a calculated one from the Materials Project"}, "values": {"stable_charges": null, "transition_levels": null}, "ground_state": {"method": "r²SCAN+rVV10", "program": "our DFT code", "energy_above_hull_meV_per_atom": 0, "magnetic_order": "none"}, "notes_on_the_results": {"notes": ["Its levels in DD-RSH-CAM aren't settled, since the exact exchange reaches too far for a supercell of this shape.", "Counting from the valence-band top, the study from r²SCAN+rVV10's energies, in HSE06's gap of 1.4 eV, has (+1/−1) at 0.61 eV. That puts (+1/−1) 0.77 eV below HSE06's conduction-band bottom.", "These further numbers aren't settled. By DD-RSH-CAM's own states, at +1, 0 and −1, (+1/−1) lies 0.71 eV below the conduction-band bottom.", "The remaining notes are on the crystal's structure and ground state.", "At its size, the gap in r²SCAN+rVV10 is typically 20 to 40% too narrow, by our tests, and can be under half the real one."]}, "run_times": {"this_property": ["Our DFT code, r²SCAN DFPT permittivity and Born charges with their ground state (28 atoms, 32 k-points, further k-points of its own for the field's response): 4.8 min on 16 vCPUs (AMD EPYC).", "Our DFT code, RPA@r²SCAN dielectric matrix at one q-point with its ground state (28 atoms, 1 k-point, 3,674 empty bands, 100 eV screening cutoff): 3.6 min on 16 vCPUs (AMD EPYC).", "Our DFT code, DD-RSH-CAM single point (28 atoms, 10 k-points): 3.4 min on 32 vCPUs (AMD EPYC).", "Our DFT code, DD-RSH-CAM's screened stand-in single point with band energies (28 atoms, 10 k-points, bands at 6 k-points): 6.6 min on 32 vCPUs (AMD EPYC).", "Our DFT code, r²SCAN single point (28 atoms, 12 k-points): 24 s on 4 vCPUs (AMD EPYC).", "Our DFT code, r²SCAN single point (28 atoms, 48 k-points): 22 s on 16 vCPUs (AMD EPYC).", "Our DFT code, r²SCAN single point with band energies, 3 runs (28 atoms, 12 k-points): from 11 s (bands at 10 k-points) to 31 s (bands at 49 k-points) on 16 vCPUs (AMD EPYC), summing to 57 s.", "Our DFT code, HSE06 single point with band energies (28 atoms, 10 k-points, bands at 6 k-points): 6.3 min on 32 vCPUs (AMD EPYC).", "Our DFT code, r²SCAN single point with band energies (28 atoms, 24 k-points, bands at 4 k-points): 14 s on 16 vCPUs (AMD EPYC).", "Our DFT code, r²SCAN DFPT Γ-point phonons, permittivity and Born charges with their ground state (28 atoms, 32 k-points, further k-points of its own for the field's response): 6.4 min on 16 vCPUs (AMD EPYC).", "pydefect, finite-size charge corrections, 16 runs: 2 to 3 s each on 4 vCPUs (AMD EPYC), summing to 38 s.", "Its runs, timed or not, include those on the perfect crystal, and the semilocal search for the defect's structures."]}}